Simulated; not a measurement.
{"formula": "HfZrTiNi2Pd2As4", "space_group": "Pm", "property": "Bader charges", "method": {"name": "r²SCAN, with Bader's analysis of the density", "program": "our DFT code", "known_error": "In our tests on over 100 crystals, our DFT code's and VASP's mean charges of an element differed by 0.01 e in the median, and by about 0.3 e at most, in perchlorates, where our DFT code's match a calculation with all the electrons."}, "notes": ["Sites are numbered by element in the order of the structure's list, and are given only where an element's atoms differ by 0.05 e or more.", "A Bader charge is not an oxidation state: in a salt it's usually smaller, and in an alloy it also counts how the atoms share the space.", "Our own script averages the atoms' charges, and gives any maximum of the density on a bond between two like atoms of a non-metal or metalloid to those atoms.", "Electrons between the atoms, as in an electride, count as an atom's unless the density has a maximum there.", "The values leave out spin–orbit coupling."], "structure": {"cell": {"a": 6.384, "b": 3.791, "c": 7.477, "beta": 91.56}, "sites": [["Hf", "1a", 0, 0, 0], ["Zr", "1b", 0.0717, 0.5, 0.3711], ["Ti", "1b", 0.571, 0.5, 0.5026], ["Ni", "1a", 0.3933, 0, 0.2447], ["Ni", "1b", 0.6798, 0.5, 0.1279], ["Pd", "1a", 0.8865, 0, 0.6267], ["Pd", "1b", 0.1733, 0.5, 0.7543], ["As", "1a", 0.3118, 0, 0.5569], ["As", "1a", 0.763, 0, 0.3021], ["As", "1b", 0.3076, 0.5, 0.0703], ["As", "1b", 0.7412, 0.5, 0.8186]], "relaxed_in": "r²SCAN", "starting_structure": "a calculated one from the Open Quantum Materials Database"}, "values": {"mean_charges_e": {"Hf": 1.73, "Zr": 1.6, "Ti": 1.45, "Ni": -0.15, "Pd": -0.48, "As": -0.88}, "charges_of_unlike_sites_e": {"Pd1": -0.54, "Pd2": -0.42, "As1": -0.92, "As2": -1.1, "As3": -0.86, "As4": -0.62}, "mean_basin_volumes_Å3": {"Hf": 13.8, "Zr": 13.6, "Ti": 10.3, "Ni": 13.2, "Pd": 17.6, "As": 20.4}}, "ground_state": {"method": "r²SCAN", "program": "our DFT code", "energy_above_hull_meV_per_atom": 20, "magnetic_order": "none"}, "run_times": {"this_property": ["Our DFT code, r²SCAN single point with Bader charges (11 atoms, 480 k-points): 35 s on 16 vCPUs (AMD EPYC)."]}}